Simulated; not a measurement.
{"formula": "CeNi(PO4)2", "space_group": "P-3m1", "property": "magnetic ground state among collinear orders", "method": {"name": "r²SCAN+U (U = 1 eV on Ce and 2.4 eV on Ni)", "program": "dft", "known_error": "On oxides and halides with a U in our tests, it told rightly whether a magnet has a net moment or is an antiferromagnet in 158 of 184, missed measured ordered moments by 0.3 μB on average, and gave an order to 10 of 11 that really have none."}, "notes": ["The moments are spins alone, and a site's is that within a sphere whose radius is about 0.4 of its atom's shortest bond.", "In our tests on oxides of divalent Mn or Ni, the gap in r²SCAN with a U was mostly too narrow, by up to 1.8 eV.", "The nearest spins form triangles, whose three spins can't all be opposed. So a non-collinear order, which this search leaves out, may be lower."], "caution": "Some of these results are doubtful; see the notes after them.", "structure": {"cell": {"a": 5.09, "c": 6.542}, "sites": [["Ce", "1a", 0, 0, 0], ["Ni", "1b", 0, 0, 0.5], ["P", "2d", "1/3", "2/3", 0.216], ["O", "2d", "1/3", "2/3", 0.9822], ["O", "6i", 0.1679, 0.8321, 0.2875]], "relaxed_in": "r²SCAN+U (U = 1 eV on Ce and 2.4 eV on Ni)", "starting_structure": "a calculated one from the Alexandria database"}, "values": {"magnetic_order": "antiferromagnetic", "kind_of_order_is_decided_in_this_method": true, "net_moment_μB_per_formula_unit": 0.0, "site_moments_μB": {"Ni": [1.75, -1.75]}, "list_of_orders": [{"order": "the ground state's order (spins opposed in 2/3 of the Ni–Ni pairs at 5.09 Å and none at 6.54 Å)", "energy_meV_per_magnetic_atom": -0.7}, {"order": "spins opposed in 2/3 of the Ni–Ni pairs at 5.09 Å and all at 6.54 Å", "energy_meV_per_magnetic_atom": -0.4}, {"order": "parallel spins", "energy_meV_per_magnetic_atom": 0}, {"order": "spins opposed in none of the Ni–Ni pairs at 5.09 Å and all at 6.54 Å", "energy_meV_per_magnetic_atom": 0.2}]}, "ground_state": {"method": "r²SCAN+U", "program": "dft", "energy_above_hull_meV_per_atom": 50}, "notes_on_the_results": {"notes": ["By their coarse meshes of k-points, the list's energies can be several meV off.", "The lowest orders that were compared lie within 1 meV per magnetic atom of each other, so in this method the crystal would order only below about 10 K, if at all, unless other pairs of spins couple more strongly.", "Spins are opposed in 2/3 of the Ni–Ni pairs at 5.09 Å and in none at 6.54 Å. The spins form alternating (100) layers, 4.4 Å apart.", "This is the lowest state found from five collinear starts. The list's distances and energies, per Ni, are from rougher runs with fewer k-points, on the structure relaxed from parallel spins. With the full k-points, and relaxed only where that promised a gain, this state lies 0.6 meV per Ni below parallel spins. Relaxing this order promised next to no gain, so its structure is the one to which the parallel start relaxed. The list leaves out the state without moments, which lies at +2742."]}}